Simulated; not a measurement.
{"material": "amorphous Sc₀.₈Al₀.₂O₁.₂₉N₀.₁₄ on GaN", "family": "amorphous insulators on GaN and silicon carbide", "design": {"channel": "GaN", "host": "Sc", "guest": "Al", "share": 0.2, "nitrogen": 0.1}, "what": "one cell of amorphous Sc₀.₈Al₀.₂O₁.₂₉N₀.₁₄", "formula": "Al9Sc36N7O57", "method": "Quenched from the melt with the learned potential PET-MAD, which also gave the vibrations, and relaxed with its cell in r²SCAN (our DFT code). The gap with vibrations is from one snapshot, so its difference from the gap at rest is noisy. A gap is at Γ. It passes over one filled level for every 20 anions, and up to as many empty ones that are spread over fewer than ten atoms. The optical permittivity is from r²SCAN in VASP.", "check_against_measurements": {"summary": "Barriers for holes were compared with 18 photoemission values from three groups, mostly of simple oxides on GaN. A change of insulator within one group's values was 0.63 eV off, against 1.03 eV for predicting no change, but among the metal oxides alone it was hardly better than predicting no change. Barriers for electrons failed the same check (1.6 eV off, no better than no change), and oxynitrides, the interface's own dipole and the other properties are unchecked.", "properties": {"barrier for holes": {"bar": "missed, with an error in a change of 0.63 eV, where 0.5 was allowed and predicting no change gives 1.03", "least_change_taken_as_resolved": "0.65 eV"}}, "failed": {"barrier for electrons": "an error in a change of 1.63 eV, against a bar of 0.50 and 1.60 for predicting no change"}}, "known_limit": "Against 12 measured cases on GaN and SiC, ten of this method's conduction edges were within about 0.8 eV, as often high as low. MgO's was about 3 eV too low, and that of an oxide of Al and Ti 1.5 eV too high. So a change in the barrier for electrons between insulators was no better than predicting none.", "caveats": ["By our own rule, a cell is partly crystallised if its cations' strongest Bragg peak is over half a perfect crystal's. Glassy ones have 0.15 to 0.4 of it, and some lie between.", "The hybrid's gaps of these glasses can miss those of real films by about 2 eV either way. Silica's is 9.9 eV against a measured 8.9 (Afanas'ev and Stesmans, 2000), and MgO's barriers on GaN are 2.3 eV for holes and 0.1 for electrons, against a measured 1.2 and 2.8 (Supardan and colleagues, 2019)."], "quench_ps": 14.1, "partly_crystallised": false, "gap_ev": {"r2scan": 3.741, "hse06": 4.725, "dielectric_dependent_pbe0": 5.384, "dielectric_dependent_pbe0_with_vibrations": 5.375}, "cations": {"Al": {"anions_around": 4.222, "median_bond_angstrom": 1.806}, "Sc": {"anions_around": 5.944, "median_bond_angstrom": 2.123}}, "largest_force_left_ev_angstrom": 0.033, "structure_from_learned_potential": {"lattice_angstrom": [[11.047, 0.0, 0.0], [0.0, 11.047, 0.0], [0.0, 0.0, 11.047]], "sites_fractional": [["Al", 0.5916, 0.08, 0.457], ["O", 0.9241, 0.2328, 0.8522], ["O", 0.5637, 0.0925, 0.6198], ["Sc", 0.9981, 0.1506, 0.1321], ["Sc", 0.5431, 0.2823, 0.6815], ["O", 0.1111, 0.2339, 0.7251], ["N", 0.6699, 0.7642, 0.9096], ["Sc", 0.8892, 0.5979, 0.5793], ["Sc", 0.0664, 0.7516, 0.3881], ["O", 0.2623, 0.8673, 0.0583], ["O", 0.3847, 0.7213, 0.8733], ["O", 0.1025, 0.4414, 0.8829], ["N", 0.5324, 0.9288, 0.4217], ["Sc", 0.4241, 0.6017, 0.735], ["O", 0.5917, 0.9632, 0.0492], ["Sc", 0.7027, 0.8488, 0.4171], ["Sc", 0.7283, 0.1231, 0.198], ["Sc", 0.2342, 0.9637, 0.4576], ["O", 0.5024, 0.2478, 0.8593], ["O", 0.6753, 0.0666, 0.8444], ["O", 0.7137, 0.5963, 0.644], ["O", 0.5691, 0.1501, 0.3113], ["N", 0.0523, 0.5988, 0.4845], ["Sc", 0.9653, 0.1108, 0.4532], ["Sc", 0.2443, 0.5688, 0.5143], ["O", 0.4792, 0.7839, 0.1608], ["Sc", 0.4953, 0.8194, 0.9728], ["O", 0.3049, 0.9562, 0.2855], ["O", 0.1186, 0.1554, 0.9731], ["O", 0.6054, 0.6934, 0.3969], ["N", 0.1172, 0.7205, 0.207], ["Sc", 0.2356, 0.0398, 0.1292], ["Sc", 0.7391, 0.4648, 0.7842], ["Sc", 0.7572, 0.3105, 0.4211], ["Sc", 0.9964, 0.5878, 0.832], ["Al", 0.3305, 0.4665, 0.2008], ["Al", 0.0521, 0.2985, 0.9278], ["O", 0.737, 0.2824, 0.7282], ["O", 0.1467, 0.1737, 0.2338], ["Sc", 0.746, 0.2182, 0.9182], ["O", 0.4737, 0.4635, 0.1088], ["Al", 0.2232, 0.5373, 0.9322], ["O", 0.7611, 0.3066, 0.2361], ["O", 0.9048, 0.0841, 0.2807], ["Sc", 0.5442, 0.6144, 0.2296], ["Al", 0.7751, 0.6893, 0.0137], ["O", 0.4017, 0.0916, 0.1101], ["O", 0.8575, 0.5705, 0.9427], ["O", 0.9367, 0.0904, 0.6361], ["Al", 0.8269, 0.6145, 0.288], ["Al", 0.4223, 0.0426, 0.688], ["O", 0.966, 0.3212, 0.0635], ["Sc", 0.8922, 0.9055, 0.2107], ["O", 0.1683, 0.4498, 0.2991], ["N", 0.771, 0.8818, 0.596], ["Sc", 0.2777, 0.8266, 0.7675], ["O", 0.3655, 0.6024, 0.2769], ["O", 0.2579, 0.6648, 0.6725], ["O", 0.0488, 0.968, 0.1243], ["O", 0.5562, 0.4615, 0.7586], ["Sc", 0.7606, 0.9389, 0.9499], ["Sc", 0.4459, 0.781, 0.5053], ["O", 0.8081, 0.5201, 0.423], ["Sc", 0.6009, 0.5278, 0.4924], ["O", 0.8763, 0.8092, 0.0541], ["Sc", 0.2996, 0.7727, 0.2284], ["O", 0.9351, 0.7138, 0.7137], ["Sc", 0.0941, 0.8075, 0.0443], ["Sc", 0.0017, 0.448, 0.3881], ["N", 0.9391, 0.2948, 0.4765], ["O", 0.7027, 0.4002, 0.9535], ["O", 0.2312, 0.3782, 0.5282], ["O", 0.6169, 0.2138, 0.0713], ["O", 0.3699, 0.3255, 0.268], ["Sc", 0.0411, 0.0769, 0.817], ["O", 0.3389, 0.9292, 0.6064], ["Sc", 0.9366, 0.2853, 0.6697], ["Al", 0.1013, 0.5562, 0.1883], ["O", 0.2207, 0.5073, 0.0882], ["Sc", 0.225, 0.2784, 0.3563], ["N", 0.9443, 0.5213, 0.22], ["Sc", 0.9593, 0.8844, 0.6601], ["O", 0.4169, 0.9759, 0.8352], ["O", 0.2592, 0.767, 0.4272], ["O", 0.716, 0.941, 0.2523], ["O", 0.7262, 0.6198, 0.1561], ["Sc", 0.5062, 0.4074, 0.9336], ["O", 0.8304, 0.0874, 0.049], ["O", 0.1819, 0.1415, 0.4877], ["Sc", 0.503, 0.9692, 0.2271], ["O", 0.6118, 0.3472, 0.5263], ["O", 0.8713, 0.7632, 0.3374], ["O", 0.4312, 0.5755, 0.5408], ["O", 0.7483, 0.1243, 0.4762], ["Sc", 0.5025, 0.0985, 0.963], ["O", 0.591, 0.462, 0.3196], ["O", 0.0513, 0.9192, 0.474], ["Al", 0.2232, 0.2427, 0.6141], ["O", 0.3649, 0.1914, 0.6617], ["O", 0.8889, 0.9589, 0.8172], ["Sc", 0.5463, 0.3163, 0.2189], ["O", 0.5166, 0.7612, 0.6693], ["O", 0.1341, 0.6738, 0.9164], ["O", 0.914, 0.4677, 0.7067], ["Sc", 0.6875, 0.7621, 0.7173], ["O", 0.123, 0.9245, 0.7611], ["Sc", 0.8317, 0.4296, 0.1027], ["Sc", 0.7523, 0.0543, 0.6698], ["O", 0.3532, 0.4835, 0.8657]]}, "structure_after_r2scan": {"lattice_angstrom": [[11.143, 0.018, 0.035], [0.018, 11.085, 0.078], [0.035, 0.078, 10.871]], "sites_fractional": [["Al", 0.5882, 0.0792, 0.4573], ["O", 0.9237, 0.2304, 0.8538], ["O", 0.5602, 0.0907, 0.6216], ["Sc", 0.996, 0.1528, 0.1322], ["Sc", 0.5404, 0.2786, 0.679], ["O", 0.1104, 0.2379, 0.7333], ["N", 0.6709, 0.7676, 0.9114], ["Sc", 0.8894, 0.5995, 0.5764], ["Sc", 0.0681, 0.7503, 0.3888], ["O", 0.2556, 0.8698, 0.0516], ["O", 0.3853, 0.7167, 0.8783], ["O", 0.1054, 0.4447, 0.8793], ["N", 0.5296, 0.9285, 0.4229], ["Sc", 0.4274, 0.6017, 0.7356], ["O", 0.5924, 0.9653, 0.0526], ["Sc", 0.6991, 0.8468, 0.4178], ["Sc", 0.7274, 0.123, 0.2049], ["Sc", 0.2352, 0.959, 0.4606], ["O", 0.5046, 0.2499, 0.8589], ["O", 0.676, 0.0692, 0.8455], ["O", 0.7155, 0.5975, 0.6412], ["O", 0.563, 0.1474, 0.3095], ["N", 0.0555, 0.5968, 0.4869], ["Sc", 0.9856, 0.1136, 0.4483], ["Sc", 0.246, 0.5666, 0.5147], ["O", 0.4748, 0.7867, 0.159], ["Sc", 0.4955, 0.8243, 0.9682], ["O", 0.3015, 0.9541, 0.2847], ["O", 0.1192, 0.154, 0.9746], ["O", 0.6012, 0.6938, 0.3967], ["N", 0.1167, 0.7197, 0.2056], ["Sc", 0.2307, 0.0401, 0.1262], ["Sc", 0.7391, 0.4609, 0.7787], ["Sc", 0.76, 0.3108, 0.4238], ["Sc", 0.9963, 0.5879, 0.8293], ["Al", 0.3322, 0.4688, 0.1977], ["Al", 0.0578, 0.2975, 0.9183], ["O", 0.7401, 0.2805, 0.7233], ["O", 0.1399, 0.1694, 0.2436], ["Sc", 0.7471, 0.2181, 0.9201], ["O", 0.4757, 0.4667, 0.1076], ["Al", 0.2257, 0.5406, 0.9256], ["O", 0.7609, 0.3067, 0.2368], ["O", 0.9044, 0.0835, 0.284], ["Sc", 0.5432, 0.6169, 0.2284], ["Al", 0.7773, 0.6913, 0.0148], ["O", 0.3973, 0.0892, 0.1075], ["O", 0.8606, 0.5735, 0.9447], ["O", 0.9394, 0.0914, 0.6327], ["Al", 0.8288, 0.6142, 0.2866], ["Al", 0.4207, 0.036, 0.6906], ["O", 0.9705, 0.3233, 0.0589], ["Sc", 0.8926, 0.9068, 0.2155], ["O", 0.1686, 0.4481, 0.2971], ["N", 0.7699, 0.8861, 0.5954], ["Sc", 0.2648, 0.8146, 0.7791], ["O", 0.3645, 0.6021, 0.2768], ["O", 0.2596, 0.6631, 0.6751], ["O", 0.0459, 0.9689, 0.1235], ["O", 0.5583, 0.4617, 0.7548], ["Sc", 0.7592, 0.9414, 0.9538], ["Sc", 0.4443, 0.7795, 0.5076], ["O", 0.81, 0.5171, 0.422], ["Sc", 0.6001, 0.529, 0.494], ["O", 0.8765, 0.8106, 0.0566], ["Sc", 0.2975, 0.7724, 0.2254], ["O", 0.9308, 0.7153, 0.7113], ["Sc", 0.0894, 0.8093, 0.0419], ["Sc", 0.0031, 0.448, 0.3881], ["N", 0.9433, 0.2936, 0.4745], ["O", 0.7056, 0.4008, 0.9513], ["O", 0.2328, 0.3754, 0.5295], ["O", 0.6167, 0.2153, 0.0725], ["O", 0.3692, 0.3256, 0.2633], ["Sc", 0.0358, 0.0737, 0.8204], ["O", 0.3368, 0.9229, 0.6125], ["Sc", 0.9362, 0.2842, 0.6688], ["Al", 0.1032, 0.5561, 0.185], ["O", 0.224, 0.5132, 0.0847], ["Sc", 0.2266, 0.2789, 0.3559], ["N", 0.9469, 0.5232, 0.2172], ["Sc", 0.9567, 0.8874, 0.6582], ["O", 0.4249, 0.9729, 0.8413], ["O", 0.2579, 0.7654, 0.4275], ["O", 0.7183, 0.9412, 0.2551], ["O", 0.7267, 0.6208, 0.1576], ["Sc", 0.5086, 0.4077, 0.9322], ["O", 0.8286, 0.0892, 0.0516], ["O", 0.1824, 0.1399, 0.4932], ["Sc", 0.4974, 0.9704, 0.2262], ["O", 0.6106, 0.3487, 0.5259], ["O", 0.8719, 0.7599, 0.3427], ["O", 0.4306, 0.5763, 0.5413], ["O", 0.74, 0.1293, 0.4749], ["Sc", 0.5049, 0.0997, 0.9633], ["O", 0.5903, 0.4646, 0.3193], ["O", 0.0536, 0.9189, 0.4734], ["Al", 0.2231, 0.241, 0.6196], ["O", 0.3622, 0.1851, 0.6661], ["O", 0.8859, 0.9618, 0.8174], ["Sc", 0.5475, 0.3186, 0.2198], ["O", 0.5219, 0.7579, 0.6694], ["O", 0.1367, 0.679, 0.9072], ["O", 0.9142, 0.4676, 0.7043], ["Sc", 0.6913, 0.7618, 0.7173], ["O", 0.1171, 0.922, 0.7657], ["Sc", 0.8366, 0.4299, 0.1001], ["Sc", 0.7525, 0.0591, 0.6668], ["O", 0.3546, 0.4804, 0.8626]]}, "run_times": ["r²SCAN and HSE06 on the channel's crystal in our DFT code (4 atoms): 11 s on 16 vCPUs (Intel Xeon).", "melt, quench and vibrations of the glass with PET-MAD, 6 runs (109 atoms): 1,763 to 2,890 s each on 4 vCPUs (AMD EPYC).", "r²SCAN relaxation of the glass in our DFT code, 6 runs (109 atoms): 125 to 266 s each on 16 vCPUs (AMD EPYC, Intel Xeon).", "levels of the glass in our DFT code, once with HSE06 and twice with dielectric-dependent PBE0, 6 runs (109 atoms): 244 to 456 s each on 16 vCPUs (AMD EPYC, Intel Xeon).", "melt and quench of the insulator on the channel with PET-MAD, 10 runs (298 atoms): 784 to 1,813 s each on 16 vCPUs (AMD EPYC, Intel Xeon).", "r²SCAN relaxation of the stack in our DFT code, 10 runs (388 atoms): 378 to 785 s each on 16 vCPUs (AMD EPYC, Intel Xeon)."]}